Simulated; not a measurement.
{"property": "migration barrier of a dopant or an impurity", "host": "GaP", "host_structure": "zinc-blende", "guest": "K", "defect": "interstitial K", "charge": 1, "unpaired_electrons": 0, "choice_of_charge": "Only this charge was tried. It needn't be the stable one at a given Fermi level.", "definition": "The highest point of the lowest path that was found on which the guest can travel without end in at least one direction, counted from the defect's lowest form (a form is a relaxed local minimum), at a fixed charge and spin. As for diffusion in equilibrium, the path needn't pass through that form, though a guest that starts there has to get out of it first. The guest may take a host atom's site while that atom stays beside it (within 3.3 Å for the lowest form, unless the path has a lower one, and about 4.7 Å on the way, or 0.3 Å more in the larger cell). It leaves out the energy to form the defect, and any trapping at others.", "method": "Plane-wave PAW DFT in our DFT code, on the host's r²SCAN lattice, with the supercell fixed and all atoms free. Forms were relaxed from many starts and joined by climbing-image elastic bands, in r²SCAN at 420 eV, in 64 sites with 2×2×2 k-points. The search then went on from its low forms and hops in 216 sites with one mean-value k-point. In all it took 41 relaxations and 17 bands in r²SCAN. r²SCAN's barrier is from single points on the deciding structures, at 520 eV with 2×2×2 k-points. HSE06's adds to each of those the change from r²SCAN to HSE06 in the 64-site cell, where both relaxed the forms and the bands. HSE06 had no search of its own. The barrier has no spin polarisation. Single points at 420 eV, with the searches' k-points, then tested the lowest form and the highest saddle against r²SCAN's triplet and, if that lay under 2.5 eV above, against a start with opposite spins. Warnings about magnetism can come from those. A charged cell has a uniform background, and no correction, which would nearly cancel in a barrier. There is no zero-point, thermal, spin–orbit or added dispersion term.", "known_errors": "Against measured barriers of interstitials, r²SCAN missed 13 in covalent semiconductors, mostly silicon, by 0.11 eV on average (at worst 0.75 too low); 5 of H, Li and He in TiO₂, SnO₂ and In₂O₃ by 0.42 eV on average (at worst 1.15 too low); and 10 loosely measured ones, most in nitrides, by 0.43 eV on average (at worst 1.15 too low). HSE06 did about as well. None was of a halogen or in HfO₂, ZrO₂ or Al₂O₃, and a measured barrier can include trapping or be along a harder direction. The search can miss a lower form or path. A second one, with other random starts and twice the effort, moved 3 of 97 barriers by over 0.1 eV. VASP, on the same structures, came within 0.02 eV of 18 r²SCAN barriers of closed-shell defects in hosts with a gap, on average, and 0.11 at worst.", "migration_barrier_eV": {"r2SCAN": 1.22, "HSE06": 1.2}, "r2SCAN_barrier_is_for_travel": "in all three dimensions", "directions": {"about": "These are r²SCAN's as relaxed, and those by extent count from form A. Directions and planes are in the conventional cell, and stand for their equivalents, which together may span more dimensions than one path does. All but the lowest had a lighter search, and so are upper bounds.", "r2SCAN_barriers_by_extent_of_travel_eV": {"in all three dimensions": 1.21}}, "path": {"about": "Structures and energies here are r²SCAN's as relaxed, before the final single points, and energies count from form A. A letter stands for all of a form's copies by symmetry, and a hop may be taken either way. Up to five of the lowest forms are listed, with those on the path. Other atoms than those named may lie well off their sites.", "forms": {"A": {"r2SCAN_energy_eV": 0.0, "is": "K between the sites. Nearest to the guest are 4 Ga at 2.64 Å and 6 P at 2.82 Å."}, "B": {"r2SCAN_energy_eV": 0.46, "is": "K between the sites. Nearest to the guest are 4 P at 2.57 to 2.58 Å and 6 Ga at 2.88 Å."}}, "hops": [{"hop": 1, "between": ["A", "A"], "largest_moves": "K by 3.9 Å", "r2SCAN_energies_along_it_eV": [0.0, 0.7, 1.13, 1.21, 1.16, 1.07, 0.52, 0.0], "is_the_highest": true}], "a_sequence_of_hops_that_repeats": [1], "at_the_highest_saddle": "Nearest to the guest are 1 Ga at 2.63 Å, 2 P at 2.69 to 2.81 Å and 2 Ga at 3.01 Å."}, "r2SCAN_as_relaxed_by_sites_in_the_supercell_eV": {"64": 1.31, "216": 1.21, "64, for the larger cell's form and saddle": 1.31}, "structures": {"about": "The cells are the host's r²SCAN ones. The atoms are those within 4.5 Å of the guest, in Å from it, as r²SCAN relaxed them. The saddle needn't lie beside the lowest form.", "space_group": "F-43m (216)", "conventional_cell_ang": [[5.451, 0.0, 0.0], [0.0, 5.451, 0.0], [0.0, 0.0, 5.451]], "supercell_ang": [[0.0, -16.353, 0.0], [-16.353, 0.0, 0.0], [0.0, 0.0, -16.353]], "lowest_form": ["K 0.00 0.00 0.00", "Ga -1.52 1.52 1.52", "Ga 1.52 1.52 -1.52", "Ga -1.52 -1.52 -1.52", "Ga 1.52 -1.53 1.52", "P 0.00 0.00 2.82", "P 0.00 -2.82 0.00", "P 2.82 0.00 0.00", "P 0.00 2.82 0.00", "P 0.00 0.00 -2.82", "P -2.82 0.00 0.00"], "highest_saddle": ["K 0.00 0.00 0.00", "Ga -2.11 -1.13 1.11", "P 0.79 1.81 -1.82", "P -0.07 -1.99 1.98", "Ga 1.54 2.57 0.29", "Ga 1.53 -0.30 -2.58", "P 2.67 0.99 1.70", "P 2.67 -1.71 -1.00", "Ga 1.34 -0.39 3.15", "Ga 1.34 -3.16 0.38", "P -2.79 0.97 1.81", "P -2.79 -1.82 -0.98", "Ga -1.34 2.44 -2.45", "P 0.02 3.70 1.70", "P 0.02 -1.71 -3.71", "Ga 4.07 -0.37 0.36", "Ga -1.32 2.34 3.11", "Ga -1.32 -3.13 -2.35"]}, "warnings_in_any_run_including_those_set_aside": {"cutoff_below_recommended": "The cutoff of 420 eV is below the recommended 500 eV.", "neb_end_point": "The first end point is at least 0.476 eV higher than another geometry on the same side of the energy maximum, so the barrier from this end point is underestimated.", "lost_moment": "An atom or the cell lost its initial magnetic moment."}, "run_times": ["a first look at one charge, with several r²SCAN relaxations side by side, in our DFT code (65 atoms): 377 s on 16 vCPUs (AMD EPYC).", "a stretch of the search, which is many r²SCAN relaxations and elastic bands, in our DFT code, 2 runs (65 to 217 atoms): 3,196 to 3,461 s each on 16 vCPUs (AMD EPYC).", "r²SCAN single point, in our DFT code, 2 runs (65 atoms): 35 to 55 s each on 16 vCPUs (AMD EPYC).", "r²SCAN single point, at the higher cutoff and on the finer mesh, in our DFT code, 3 runs (217 atoms): 302 to 357 s each on 16 vCPUs (AMD EPYC).", "relaxations in r²SCAN and then in HSE06, in our DFT code (65 atoms): 174 s on 16 vCPUs (AMD EPYC).", "elastic bands in r²SCAN and then in HSE06, with their ends' relaxations, in our DFT code, 2 runs (65 atoms): 1,151 to 1,163 s each on 16 vCPUs (AMD EPYC).", "HSE06 single point, in our DFT code (65 atoms): 129 s on 16 vCPUs (AMD EPYC).", "r²SCAN single points that test a closed shell against spin-polarised states, in our DFT code (217 atoms): 475 s on 16 vCPUs (AMD EPYC).", "r²SCAN and HSE06 single points that test a closed shell against spin-polarised states, in our DFT code, 2 runs (65 atoms): 807 to 839 s each on 16 vCPUs (AMD EPYC)."]}